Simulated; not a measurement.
{"formula": "SrPtSb2", "space_group": "Cmcm", "property": "optical response and colour of a metal", "method": {"name": "r²SCAN+rVV10", "program": "dft", "known_error": "In our tests on 21 metals, its reflectance near 633 nm missed the measured one by 4 percentage points in the median, but by 19 to 28 in copper, TiN and AuAl₂, and in an earlier test by 38 in VN."}, "notes": ["The spectrum is that of independent particles, without local fields or spin–orbit coupling. The free electrons' damping isn't calculated, but taken as 0.1 eV. The transitions between bands are smeared by 0.1 eV, and their lifetimes, which would smooth peaks and dips, are left out.", "A reflectance is a flat surface's at normal incidence, and the colour is that of its mirror reflection in daylight. They and ε are means over polarisations. The film is free-standing and has that mean ε, and the sunlight is AM1.5G. The sphere is far smaller than the wavelength, and a value for a range is a mean over photon energy.", "The lowest plasmon is taken as the first energy at which ε₁ rises through zero with an ε₂ under 2, or under 5 if that zero is sharp. The strongest peak of energy loss can lie far higher. Over 8 eV ε₁ often grazes zero, so the plasmon can be many eV wide, and another zero could have counted. Its energy hasn't been tested against measurement."], "structure": {"cell": {"a": 4.686, "b": 18.097, "c": 5.011}, "sites": [["Sr", "4c", 0, 0.1066, 0.25], ["Pt", "4c", 0, 0.3147, 0.25], ["Sb", "4c", 0, 0.4602, 0.25], ["Sb", "4c", 0, 0.745, 0.25]], "relaxed_in": "r²SCAN+rVV10", "starting_structure": "a calculated one, made by putting other elements into a structure from the Materials Project or the Crystallography Open Database and relaxing it with the learned potential PET-OMat"}, "values": {"unscreened_plasma_energy_of_free_electrons_eV": 4.31, "least_unscreened_plasma_energy_over_polarisations_eV": 2.53, "polarisation_of_plasmon_and_onset": "along c", "lowest_plasmon_eV": 13.06, "interband_onset_eV": null, "reflectance_percent": {"450 nm": 44, "550 nm": 45, "633 nm": 48, "650 nm": 49}, "permittivity_at_633_nm": {"ε1": 0.48, "ε2": 12}, "interband_ε2": {"0.5 eV": 64, "0.75 eV": 35, "1 eV": 22, "1.25 eV": 15, "1.5 eV": 14, "2 eV": 12, "3 eV": 9.7, "5 eV": 7.6}, "colour_CIELAB": {"L*": 73, "a*": 2, "b*": 1, "C*": 2}, "sunlight_absorbed_by_an_opaque_piece_percent": 45, "daylight_through_a_10_nm_film_percent": 36, "width_of_hyperbolic_range_eV": 0.0, "absorption_of_a_small_sphere_in_water_um2_per_um3": {"400 to 700 nm": 19, "700 to 1350 nm": 7.6}, "mean_interband_ε2_from_800_to_2500_nm": 27}, "ground_state": {"method": "r²SCAN+rVV10", "program": "dft", "energy_above_hull_meV_per_atom": 54, "magnetic_order": "none"}, "notes_on_the_results": {"notes": ["The free electrons' plasma energy is 4.31 eV (4.3 along a, 2.5 along b and 5.5 along c). The plasmon is given for light polarised along c, where the crystal conducts best. With the transitions between bands, the lowest plasmon lies at 13.06 eV, where that polarisation's ε₁ rises through zero and ε₂, with the free electrons' part, is 0.99.", "Up to 8 eV, the mean ε₂ of the transitions between bands has a local peak of 65 at 0.5 eV. For light polarised along c, the ε₂ of the transitions between bands is already over 1 at 0.3 eV, the lowest energy that is looked at, so no onset is given. A clear window, in which it stays under 1 just above the plasmon, is looked for only where the plasmon lies under 5 eV.", "At 633 nm, by axis, ε is 0.39 + 6.1i along a, 11 + 17i along b and −9.8 + 13i along c. Depending on the polarisation, it reflects 33% along a, 45% along b and 66% along c, a contrast of 33 points.", "The absorption of a small sphere of it in water has no strong, clear peak between 0.5 and 5 eV, but rises to 59 μm² per μm³ by 5 eV. The sphere's plasmon needs ε₁ near −3.5 and a small ε₂.", "From 0.70 eV to 5.65 eV, ε₁ is negative for one polarisation and positive for another. But to count as hyperbolic it has to be larger in size than ε₂ in both, and no such range is 0.05 eV wide. Within that stretch it comes nearest at 1.20 eV, where ε is −11 + 8.9i along a, 12 + 14i along b and −32 + 27i along c."]}, "run_times": {"this_property": ["r²SCAN+rVV10 single point with independent-particle optics (8 atoms, 280 k-points, 140-point k-mesh for the optics, 139 bands, k·p interpolation between the k-points): 57 s on 4 vCPUs (AMD EPYC)."]}}